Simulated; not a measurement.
{"material": "amorphous Ti₀.₈Ga₀.₂O₁.₆₃N₀.₁₈ on GaN", "family": "amorphous insulators on GaN and silicon carbide", "design": {"channel": "GaN", "host": "Ti", "guest": "Ga", "share": 0.2, "nitrogen": 0.1}, "what": "one periodic stack of amorphous Ti₀.₈Ga₀.₂O₁.₆₃N₀.₁₈ and GaN(0001), with two interfaces", "formula": "Ga128Ti32H18N128O73", "method": "Quenched from the melt with the learned potential PET-MAD, and partly relaxed in r²SCAN with the channel's inner planes held. The barriers use this stack's line-up, HSE06 edges for the channel, and dielectric-dependent PBE0 edges for the vibrating glass. The channel is two mirrored halves, whose backs are capped with hydrogen and face each other across a gap.", "check_against_measurements": {"summary": "Barriers for holes were compared with 18 photoemission values from three groups, mostly of simple oxides on GaN. A change of insulator within one group's values was 0.63 eV off, against 1.03 eV for predicting no change, but among the metal oxides alone it was hardly better than predicting no change. Barriers for electrons failed the same check (1.6 eV off, no better than no change), and oxynitrides, the interface's own dipole and the other properties are unchecked.", "properties": {"barrier for holes": {"bar": "missed, with an error in a change of 0.63 eV, where 0.5 was allowed and predicting no change gives 1.03", "least_change_taken_as_resolved": "0.65 eV"}}, "failed": {"barrier for electrons": "an error in a change of 1.63 eV, against a bar of 0.50 and 1.60 for predicting no change"}}, "known_limit": "Against 12 measured cases on GaN and SiC, ten of this method's conduction edges were within about 0.8 eV, as often high as low. MgO's was about 3 eV too low, and that of an oxide of Al and Ti 1.5 eV too high. So a change in the barrier for electrons between insulators was no better than predicting none.", "caveats": ["By our own rule, a cell is partly crystallised if its cations' strongest Bragg peak is over half a perfect crystal's. Glassy ones have 0.15 to 0.4 of it, and some lie between.", "The hybrid's gaps of these glasses can miss those of real films by about 2 eV either way. Silica's is 9.9 eV against a measured 8.9 (Afanas'ev and Stesmans, 2000), and MgO's barriers on GaN are 2.3 eV for holes and 0.1 for electrons, against a measured 1.2 and 2.8 (Supardan and colleagues, 2019)."], "against_photoemission": "This very pair wasn't compared. In the check's TiO₂ on GaN, the insulator's conduction edge over the channel's valence edge is 0.53 eV above one group's measured value, and the barrier for holes is 0.34 eV above one group's measured value. Nitrogen moves the valence edge, and this design may miss by another amount.", "quench_ps": 13.8, "partly_crystallised": false, "strongest_bragg_peak_of_the_cations": 0.444, "barriers_ev": {"electrons": 0.47, "holes": 0.676}, "r2scan_gap_at_one_k_point_ev": 1.689, "largest_force_left_ev_angstrom": 0.071, "structure_from_learned_potential": {"lattice_angstrom": [[9.567, 5.524, 0.0], [-9.567, 5.524, 0.0], [0.0, 0.0, 45.758]], "sites_fractional": [["Ga", 0.9975, 0.4976, 0.6139], ["Ga", 0.1626, 0.8327, 0.6105], ["Ga", 0.994, 0.9989, 0.6112], ["Ga", 0.1634, 0.3328, 0.6138], ["Ga", 0.3296, 0.6619, 0.6134], ["Ga", 0.3257, 0.1624, 0.6141], ["Ga", 0.4949, 0.4982, 0.6139], ["Ga", 0.661, 0.8327, 0.6149], ["Ga", 0.4991, 0.0053, 0.6131], ["Ga", 0.6686, 0.3349, 0.6133], ["Ga", 0.833, 0.665, 0.6134], ["Ga", 0.8324, 0.1677, 0.6129], ["N", 0.1631, 0.6637, 0.5992], ["N", 0.3317, 0.001, 0.5984], ["N", 0.1635, 0.1674, 0.5992], ["N", 0.3294, 0.4975, 0.5986], ["N", 0.4945, 0.8339, 0.6001], ["N", 0.497, 0.3305, 0.601], ["N", 0.6643, 0.666, 0.6008], ["N", 0.8263, 0.9983, 0.5993], ["N", 0.6669, 0.168, 0.5988], ["N", 0.8333, 0.4996, 0.5985], ["N", 0.9949, 0.8319, 0.5981], ["N", 0.9986, 0.3331, 0.5989], ["Ga", 0.1661, 0.6655, 0.5565], ["Ga", 0.3338, 0.0008, 0.5562], ["Ga", 0.1668, 0.1674, 0.5565], ["Ga", 0.3326, 0.4996, 0.5564], ["Ga", 0.4992, 0.8335, 0.5571], ["Ga", 0.4997, 0.3328, 0.5573], ["Ga", 0.6665, 0.6667, 0.5573], ["Ga", 0.8318, 0.9997, 0.5565], ["Ga", 0.667, 0.167, 0.5564], ["Ga", 0.8338, 0.4999, 0.5564], ["Ga", 0.9989, 0.8326, 0.5559], ["Ga", 0.0001, 0.3336, 0.5565], ["N", 0.0, 0.5, 0.5424], ["N", 0.1667, 0.8333, 0.5424], ["N", 0.0, 0.0, 0.5424], ["N", 0.1667, 0.3333, 0.5424], ["N", 0.3333, 0.6667, 0.5424], ["N", 0.3333, 0.1667, 0.5424], ["N", 0.5, 0.5, 0.5424], ["N", 0.6667, 0.8333, 0.5424], ["N", 0.5, 0.0, 0.5424], ["N", 0.6667, 0.3333, 0.5424], ["N", 0.8333, 0.6667, 0.5424], ["N", 0.8333, 0.1667, 0.5424], ["Ga", 0.0, 0.5, 0.4997], ["Ga", 0.1667, 0.8333, 0.4997], ["Ga", 0.0, 0.0, 0.4997], ["Ga", 0.1667, 0.3333, 0.4997], ["Ga", 0.3333, 0.6667, 0.4997], ["Ga", 0.3333, 0.1667, 0.4997], ["Ga", 0.5, 0.5, 0.4997], ["Ga", 0.6667, 0.8333, 0.4997], ["Ga", 0.5, 0.0, 0.4997], ["Ga", 0.6667, 0.3333, 0.4997], ["Ga", 0.8333, 0.6667, 0.4997], ["Ga", 0.8333, 0.1667, 0.4997], ["N", 0.1667, 0.6667, 0.4857], ["N", 0.3333, 1.0, 0.4857], ["N", 0.1667, 0.1667, 0.4857], ["N", 0.3333, 0.5, 0.4857], ["N", 0.5, 0.8333, 0.4857], ["N", 0.5, 0.3333, 0.4857], ["N", 0.6667, 0.6667, 0.4857], ["N", 0.8333, 1.0, 0.4857], ["N", 0.6667, 0.1667, 0.4857], ["N", 0.8333, 0.5, 0.4857], ["N", 0.0, 0.8333, 0.4857], ["N", 1.0, 0.3333, 0.4857], ["Ga", 0.1667, 0.6667, 0.4429], ["Ga", 0.3333, 1.0, 0.4429], ["Ga", 0.1667, 0.1667, 0.4429], ["Ga", 0.3333, 0.5, 0.4429], ["Ga", 0.5, 0.8333, 0.4429], ["Ga", 0.5, 0.3333, 0.4429], ["Ga", 0.6667, 0.6667, 0.4429], ["Ga", 0.8333, 1.0, 0.4429], ["Ga", 0.6667, 0.1667, 0.4429], ["Ga", 0.8333, 0.5, 0.4429], ["Ga", 0.0, 0.8333, 0.4429], ["Ga", 1.0, 0.3333, 0.4429], ["N", 0.0, 0.5, 0.4289], ["N", 0.1667, 0.8333, 0.4289], ["N", 0.0, 0.0, 0.4289], ["N", 0.1667, 0.3333, 0.4289], ["N", 0.3333, 0.6667, 0.4289], ["N", 0.3333, 0.1667, 0.4289], ["N", 0.5, 0.5, 0.4289], ["N", 0.6667, 0.8333, 0.4289], ["N", 0.5, 0.0, 0.4289], ["N", 0.6667, 0.3333, 0.4289], ["N", 0.8333, 0.6667, 0.4289], ["N", 0.8333, 0.1667, 0.4289], ["Ga", 0.0, 0.5, 0.3861], ["Ga", 0.1667, 0.8333, 0.3861], ["Ga", 0.0, 0.0, 0.3861], ["Ga", 0.1667, 0.3333, 0.3861], ["Ga", 0.3333, 0.6667, 0.3861], ["Ga", 0.3333, 0.1667, 0.3861], ["Ga", 0.5, 0.5, 0.3861], ["Ga", 0.6667, 0.8333, 0.3861], ["Ga", 0.5, 0.0, 0.3861], ["Ga", 0.6667, 0.3333, 0.3861], ["Ga", 0.8333, 0.6667, 0.3861], ["Ga", 0.8333, 0.1667, 0.3861], ["N", 0.1667, 0.6667, 0.3721], ["N", 0.3333, 1.0, 0.3721], ["N", 0.1667, 0.1667, 0.3721], ["N", 0.3333, 0.5, 0.3721], ["N", 0.5, 0.8333, 0.3721], ["N", 0.5, 0.3333, 0.3721], ["N", 0.6667, 0.6667, 0.3721], ["N", 0.8333, 1.0, 0.3721], ["N", 0.6667, 0.1667, 0.3721], ["N", 0.8333, 0.5, 0.3721], ["N", 0.0, 0.8333, 0.3721], ["N", 1.0, 0.3333, 0.3721], ["H", 0.3333, 1.0, 0.3499], ["H", 0.1667, 0.1667, 0.3499], ["H", 0.3333, 0.5, 0.3499], ["H", 0.5, 0.8333, 0.3499], ["H", 0.6667, 0.6667, 0.3499], ["H", 0.6667, 0.1667, 0.3499], ["H", 0.8333, 0.5, 0.3499], ["H", 0.0, 0.8333, 0.3499], ["H", 1.0, 0.3333, 0.3499], ["Ga", 0.9972, 0.4957, 0.0022], ["Ga", 0.1676, 0.8306, 0.0004], ["Ga", 0.9936, 0.9916, 0.9971], ["Ga", 0.1697, 0.3336, 0.9977], ["Ga", 0.3333, 0.6625, 1.0], ["Ga", 0.3364, 0.1666, 0.0002], ["Ga", 0.5036, 0.5021, 0.0039], ["Ga", 0.6676, 0.8349, 0.0013], ["Ga", 0.5026, 0.9962, 0.0002], ["Ga", 0.6659, 0.3307, 0.9996], ["Ga", 0.836, 0.6644, 0.0023], ["Ga", 0.8343, 0.1643, 0.9991], ["N", 0.1668, 0.663, 0.0142], ["N", 0.3354, 0.9989, 0.0131], ["N", 0.1645, 0.1625, 0.0114], ["N", 0.3313, 0.4972, 0.015], ["N", 0.4983, 0.8296, 0.0147], ["N", 0.502, 0.3324, 0.015], ["N", 0.672, 0.6706, 0.0151], ["N", 0.8338, 0.0001, 0.0142], ["N", 0.6668, 0.1642, 0.0139], ["N", 0.8299, 0.4949, 0.0153], ["N", 0.0038, 0.8334, 0.0145], ["N", 0.0026, 0.33, 0.0132], ["Ga", 0.1671, 0.6664, 0.0568], ["Ga", 0.3338, 1.0, 0.0564], ["Ga", 0.1657, 0.166, 0.0554], ["Ga", 0.3319, 0.4994, 0.0571], ["Ga", 0.4997, 0.8328, 0.057], ["Ga", 0.5007, 0.3327, 0.0572], ["Ga", 0.6679, 0.668, 0.0575], ["Ga", 0.834, 0.0004, 0.0565], ["Ga", 0.667, 0.1664, 0.0564], ["Ga", 0.8323, 0.4989, 0.0574], ["Ga", 0.0011, 0.8345, 0.0567], ["Ga", 0.0007, 0.3322, 0.0563], ["N", 0.0, 0.5, 0.0707], ["N", 0.1667, 0.8333, 0.0707], ["N", 0.0, 0.0, 0.0707], ["N", 0.1667, 0.3333, 0.0707], ["N", 0.3333, 0.6667, 0.0707], ["N", 0.3333, 0.1667, 0.0707], ["N", 0.5, 0.5, 0.0707], ["N", 0.6667, 0.8333, 0.0707], ["N", 0.5, 0.0, 0.0707], ["N", 0.6667, 0.3333, 0.0707], ["N", 0.8333, 0.6667, 0.0707], ["N", 0.8333, 0.1667, 0.0707], ["Ga", 0.0, 0.5, 0.1135], ["Ga", 0.1667, 0.8333, 0.1135], ["Ga", 0.0, 0.0, 0.1135], ["Ga", 0.1667, 0.3333, 0.1135], ["Ga", 0.3333, 0.6667, 0.1135], ["Ga", 0.3333, 0.1667, 0.1135], ["Ga", 0.5, 0.5, 0.1135], ["Ga", 0.6667, 0.8333, 0.1135], ["Ga", 0.5, 0.0, 0.1135], ["Ga", 0.6667, 0.3333, 0.1135], ["Ga", 0.8333, 0.6667, 0.1135], ["Ga", 0.8333, 0.1667, 0.1135], ["N", 0.1667, 0.6667, 0.1275], ["N", 0.3333, 1.0, 0.1275], ["N", 0.1667, 0.1667, 0.1275], ["N", 0.3333, 0.5, 0.1275], ["N", 0.5, 0.8333, 0.1275], ["N", 0.5, 0.3333, 0.1275], ["N", 0.6667, 0.6667, 0.1275], ["N", 0.8333, 1.0, 0.1275], ["N", 0.6667, 0.1667, 0.1275], ["N", 0.8333, 0.5, 0.1275], ["N", 0.0, 0.8333, 0.1275], ["N", 1.0, 0.3333, 0.1275], ["Ga", 0.1667, 0.6667, 0.1703], ["Ga", 0.3333, 1.0, 0.1703], ["Ga", 0.1667, 0.1667, 0.1703], ["Ga", 0.3333, 0.5, 0.1703], ["Ga", 0.5, 0.8333, 0.1703], ["Ga", 0.5, 0.3333, 0.1703], ["Ga", 0.6667, 0.6667, 0.1703], ["Ga", 0.8333, 1.0, 0.1703], ["Ga", 0.6667, 0.1667, 0.1703], ["Ga", 0.8333, 0.5, 0.1703], ["Ga", 0.0, 0.8333, 0.1703], ["Ga", 1.0, 0.3333, 0.1703], ["N", 0.0, 0.5, 0.1843], ["N", 0.1667, 0.8333, 0.1843], ["N", 0.0, 0.0, 0.1843], ["N", 0.1667, 0.3333, 0.1843], ["N", 0.3333, 0.6667, 0.1843], ["N", 0.3333, 0.1667, 0.1843], ["N", 0.5, 0.5, 0.1843], ["N", 0.6667, 0.8333, 0.1843], ["N", 0.5, 0.0, 0.1843], ["N", 0.6667, 0.3333, 0.1843], ["N", 0.8333, 0.6667, 0.1843], ["N", 0.8333, 0.1667, 0.1843], ["Ga", 0.0, 0.5, 0.227], ["Ga", 0.1667, 0.8333, 0.227], ["Ga", 0.0, 0.0, 0.227], ["Ga", 0.1667, 0.3333, 0.227], ["Ga", 0.3333, 0.6667, 0.227], ["Ga", 0.3333, 0.1667, 0.227], ["Ga", 0.5, 0.5, 0.227], ["Ga", 0.6667, 0.8333, 0.227], ["Ga", 0.5, 0.0, 0.227], ["Ga", 0.6667, 0.3333, 0.227], ["Ga", 0.8333, 0.6667, 0.227], ["Ga", 0.8333, 0.1667, 0.227], ["N", 0.1667, 0.6667, 0.241], ["N", 0.3333, 1.0, 0.241], ["N", 0.1667, 0.1667, 0.241], ["N", 0.3333, 0.5, 0.241], ["N", 0.5, 0.8333, 0.241], ["N", 0.5, 0.3333, 0.241], ["N", 0.6667, 0.6667, 0.241], ["N", 0.8333, 1.0, 0.241], ["N", 0.6667, 0.1667, 0.241], ["N", 0.8333, 0.5, 0.241], ["N", 0.0, 0.8333, 0.241], ["N", 1.0, 0.3333, 0.241], ["H", 0.3333, 1.0, 0.2633], ["H", 0.1667, 0.1667, 0.2633], ["H", 0.3333, 0.5, 0.2633], ["H", 0.5, 0.8333, 0.2633], ["H", 0.6667, 0.6667, 0.2633], ["H", 0.6667, 0.1667, 0.2633], ["H", 0.8333, 0.5, 0.2633], ["H", 0.0, 0.8333, 0.2633], ["H", 1.0, 0.3333, 0.2633], ["Ti", 0.8645, 0.6314, 0.8852], ["Ti", 0.5341, 0.5099, 0.8859], ["O", 0.5205, 0.7146, 0.7913], ["O", 0.8377, 0.0116, 0.7695], ["Ga", 0.8389, 0.8036, 0.9383], ["Ti", 0.1448, 0.6944, 0.8326], ["O", 0.309, 0.7802, 0.8513], ["N", 0.7747, 0.7083, 0.8069], ["O", 0.684, 0.5142, 0.8716], ["Ti", 0.6704, 0.186, 0.6798], ["N", 0.8199, 0.1665, 0.9576], ["Ti", 0.5067, 0.1932, 0.9314], ["O", 0.6875, 0.0442, 0.6987], ["O", 0.6677, 0.6805, 0.9165], ["O", 0.4912, 0.3351, 0.9136], ["O", 0.8489, 0.6363, 0.6527], ["O", 0.9845, 0.4767, 0.6552], ["O", 0.1737, 0.8051, 0.96], ["Ti", 0.9326, 0.7981, 0.8304], ["O", 0.3835, 0.508, 0.9154], ["Ga", 0.589, 0.6576, 0.821], ["O", 0.0714, 0.2135, 0.8541], ["O", 0.8471, 0.5264, 0.7768], ["O", 0.9502, 0.9598, 0.9587], ["O", 0.6701, 0.6574, 0.7519], ["N", 0.0013, 0.9823, 0.8126], ["O", 0.4611, 0.4068, 0.7559], ["O", 0.994, 0.8161, 0.6969], ["O", 0.1642, 0.4301, 0.706], ["Ti", 0.3371, 0.8453, 0.9344], ["O", 0.1817, 0.2964, 0.7621], ["O", 0.8734, 0.5092, 0.9122], ["O", 0.7013, 0.3478, 0.6535], ["O", 0.2285, 0.5197, 0.8767], ["Ga", 0.1749, 0.0084, 0.7978], ["O", 0.5342, 0.4697, 0.8073], ["N", 0.502, 0.5224, 0.9635], ["O", 0.9701, 0.2655, 0.8035], ["O", 0.6647, 0.3113, 0.9588], ["Ti", 0.6829, 0.0169, 0.9354], ["O", 0.5976, 0.874, 0.7404], ["O", 0.9662, 0.1859, 0.7121], ["Ti", 0.3518, 0.3411, 0.7889], ["O", 0.2633, 0.9414, 0.6987], ["O", 0.6519, 0.8377, 0.9599], ["Ti", 0.2259, 0.3796, 0.8522], ["O", 0.3769, 0.2037, 0.96], ["O", 0.3056, 0.6002, 0.7547], ["O", 0.6497, 0.3734, 0.7489], ["O", 0.1174, 0.5502, 0.8101], ["Ti", 0.1567, 0.2523, 0.7218], ["Ti", 0.5963, 0.8404, 0.6913], ["Ga", 0.8538, 0.8614, 0.7778], ["O", 0.1514, 0.7423, 0.748], ["O", 0.3491, 0.6708, 0.9591], ["Ga", 0.0058, 0.6997, 0.7737], ["O", 0.2071, 0.3569, 0.9568], ["O", 0.9646, 0.4871, 0.9622], ["O", 0.1444, 0.6488, 0.697], ["O", 0.2629, 0.4214, 0.8127], ["Ti", 0.5089, 0.6996, 0.7522], ["O", 0.9635, 0.7679, 0.9143], ["O", 0.2846, 0.1275, 0.6541], ["Ti", 0.3743, 0.3684, 0.9436], ["O", 0.9871, 0.9855, 0.651], ["O", 0.7699, 0.2072, 0.7503], ["Ti", 0.8311, 0.3189, 0.9368], ["O", 0.1429, 0.3371, 0.6545], ["O", 0.8822, 0.5557, 0.7168], ["O", 0.3061, 0.6411, 0.6538], ["O", 0.4309, 0.8475, 0.6924], ["O", 0.7628, 0.8366, 0.7065], ["O", 0.4521, 0.4899, 0.6527], ["Ti", 0.8185, 0.7188, 0.716], ["Ti", 0.9382, 0.1056, 0.8252], ["O", 0.667, 0.1726, 0.9163], ["Ti", 0.3464, 0.5044, 0.6797], ["Ga", 0.3978, 0.0945, 0.6782], ["Ti", 0.7851, 0.0681, 0.736], ["O", 0.4515, 0.7928, 0.9105], ["O", 0.9821, 0.6586, 0.8547], ["Ti", 0.8434, 0.5031, 0.6751], ["O", 0.5026, 0.9752, 0.959], ["N", 0.9486, 0.8104, 0.7511], ["Ti", 0.1847, 0.499, 0.9197], ["O", 0.5142, 0.0587, 0.6525], ["O", 0.0142, 0.3671, 0.9174], ["Ti", 0.1667, 0.5874, 0.7327], ["O", 0.3712, 0.0094, 0.9184], ["O", 0.1688, 0.6586, 0.9191], ["N", 0.5537, 0.6872, 0.8613], ["O", 0.3423, 0.3488, 0.7039], ["Ti", 0.1383, 0.9083, 0.7311], ["O", 0.8438, 0.1904, 0.6536], ["O", 0.4688, 0.6409, 0.7054], ["Ti", 0.6608, 0.5165, 0.7752], ["Ti", 0.0002, 0.6511, 0.94], ["Ti", 0.5247, 0.3735, 0.7163], ["Ti", 0.991, 0.316, 0.6763], ["Ti", 0.1085, 0.4081, 0.7864], ["O", 0.6329, 0.8326, 0.6541], ["Ti", 0.1058, 0.968, 0.673], ["O", 0.8591, 0.8006, 0.8671], ["O", 0.8606, 0.6692, 0.9625], ["O", 0.1689, 0.8437, 0.6504], ["Ti", 0.5126, 0.6704, 0.9407], ["O", 0.7576, 0.9602, 0.9073], ["O", 0.6628, 0.5274, 0.7], ["Ga", 0.7274, 0.8593, 0.8732], ["O", 0.0202, 0.4477, 0.7545], ["O", 0.8375, 0.3321, 0.6991], ["N", 0.5423, 0.2224, 0.7012], ["O", 0.7824, 0.9955, 0.8441], ["Ga", 0.3978, 0.7099, 0.8725], ["O", 0.3829, 0.3854, 0.8643], ["O", 0.3118, 0.1865, 0.8076], ["N", 0.1059, 0.8109, 0.8085], ["Ti", 0.8256, 0.3979, 0.7414], ["O", 0.228, 0.0255, 0.7598], ["O", 0.1359, 0.079, 0.7096], ["Ti", 0.2689, 0.7746, 0.6742]]}, "structure_after_r2scan": {"lattice_angstrom": [[9.567, 5.524, 0.0], [-9.567, 5.524, 0.0], [0.0, 0.0, 45.758]], "sites_fractional": [["Ga", 0.9997, 0.4998, 0.6137], ["Ga", 0.1656, 0.8347, 0.6104], ["Ga", 0.9969, 0.0007, 0.6109], ["Ga", 0.1657, 0.3351, 0.6133], ["Ga", 0.3322, 0.6646, 0.6134], ["Ga", 0.3286, 0.1649, 0.6137], ["Ga", 0.4971, 0.5002, 0.6137], ["Ga", 0.6634, 0.835, 0.6145], ["Ga", 0.502, 0.0079, 0.6132], ["Ga", 0.6714, 0.3371, 0.613], ["Ga", 0.8358, 0.6673, 0.613], ["Ga", 0.8355, 0.1704, 0.6131], ["N", 0.1655, 0.6658, 0.5992], ["N", 0.3347, 0.0034, 0.5984], ["N", 0.1659, 0.1694, 0.599], ["N", 0.3318, 0.5001, 0.5986], ["N", 0.497, 0.8364, 0.6], ["N", 0.4997, 0.3327, 0.6008], ["N", 0.6667, 0.6682, 0.6006], ["N", 0.8293, 0.0009, 0.5993], ["N", 0.6697, 0.1701, 0.5988], ["N", 0.8356, 0.5016, 0.5983], ["N", 0.9982, 0.834, 0.5979], ["N", 0.0007, 0.3354, 0.5987], ["Ga", 0.1663, 0.6657, 0.5566], ["Ga", 0.3343, 0.001, 0.5562], ["Ga", 0.1672, 0.1678, 0.5564], ["Ga", 0.3328, 0.4999, 0.5564], ["Ga", 0.4994, 0.8339, 0.5571], ["Ga", 0.5, 0.3332, 0.5573], ["Ga", 0.6668, 0.6671, 0.5573], ["Ga", 0.8321, 0.0001, 0.5566], ["Ga", 0.6673, 0.1672, 0.5565], ["Ga", 0.8341, 0.5002, 0.5563], ["Ga", 0.9993, 0.8329, 0.5558], ["Ga", 0.0003, 0.3339, 0.5565], ["N", 0.0, 0.5, 0.5424], ["N", 0.1667, 0.8333, 0.5424], ["N", 0.0, 0.0, 0.5424], ["N", 0.1667, 0.3333, 0.5424], ["N", 0.3333, 0.6667, 0.5424], ["N", 0.3333, 0.1667, 0.5424], ["N", 0.5, 0.5, 0.5424], ["N", 0.6667, 0.8333, 0.5424], ["N", 0.5, 0.0, 0.5424], ["N", 0.6667, 0.3333, 0.5424], ["N", 0.8333, 0.6667, 0.5424], ["N", 0.8333, 0.1667, 0.5424], ["Ga", 0.0, 0.5, 0.4997], ["Ga", 0.1667, 0.8333, 0.4997], ["Ga", 0.0, 0.0, 0.4997], ["Ga", 0.1667, 0.3333, 0.4997], ["Ga", 0.3333, 0.6667, 0.4997], ["Ga", 0.3333, 0.1667, 0.4997], ["Ga", 0.5, 0.5, 0.4997], ["Ga", 0.6667, 0.8333, 0.4997], ["Ga", 0.5, 0.0, 0.4997], ["Ga", 0.6667, 0.3333, 0.4997], ["Ga", 0.8333, 0.6667, 0.4997], ["Ga", 0.8333, 0.1667, 0.4997], ["N", 0.1667, 0.6667, 0.4857], ["N", 0.3333, 1.0, 0.4857], ["N", 0.1667, 0.1667, 0.4857], ["N", 0.3333, 0.5, 0.4857], ["N", 0.5, 0.8333, 0.4857], ["N", 0.5, 0.3333, 0.4857], ["N", 0.6667, 0.6667, 0.4857], ["N", 0.8333, 1.0, 0.4857], ["N", 0.6667, 0.1667, 0.4857], ["N", 0.8333, 0.5, 0.4857], ["N", 0.0, 0.8333, 0.4857], ["N", 1.0, 0.3333, 0.4857], ["Ga", 0.1667, 0.6667, 0.4429], ["Ga", 0.3333, 1.0, 0.4429], ["Ga", 0.1667, 0.1667, 0.4429], ["Ga", 0.3333, 0.5, 0.4429], ["Ga", 0.5, 0.8333, 0.4429], ["Ga", 0.5, 0.3333, 0.4429], ["Ga", 0.6667, 0.6667, 0.4429], ["Ga", 0.8333, 1.0, 0.4429], ["Ga", 0.6667, 0.1667, 0.4429], ["Ga", 0.8333, 0.5, 0.4429], ["Ga", 0.0, 0.8333, 0.4429], ["Ga", 1.0, 0.3333, 0.4429], ["N", 0.0, 0.5, 0.4289], ["N", 0.1667, 0.8333, 0.4289], ["N", 0.0, 0.0, 0.4289], ["N", 0.1667, 0.3333, 0.4289], ["N", 0.3333, 0.6667, 0.4289], ["N", 0.3333, 0.1667, 0.4289], ["N", 0.5, 0.5, 0.4289], ["N", 0.6667, 0.8333, 0.4289], ["N", 0.5, 0.0, 0.4289], ["N", 0.6667, 0.3333, 0.4289], ["N", 0.8333, 0.6667, 0.4289], ["N", 0.8333, 0.1667, 0.4289], ["Ga", 0.0, 0.5, 0.3861], ["Ga", 0.1667, 0.8333, 0.3861], ["Ga", 0.0, 0.0, 0.3861], ["Ga", 0.1667, 0.3333, 0.3861], ["Ga", 0.3333, 0.6667, 0.3861], ["Ga", 0.3333, 0.1667, 0.3861], ["Ga", 0.5, 0.5, 0.3861], ["Ga", 0.6667, 0.8333, 0.3861], ["Ga", 0.5, 0.0, 0.3861], ["Ga", 0.6667, 0.3333, 0.3861], ["Ga", 0.8333, 0.6667, 0.3861], ["Ga", 0.8333, 0.1667, 0.3861], ["N", 0.1667, 0.6667, 0.3721], ["N", 0.3333, 1.0, 0.3721], ["N", 0.1667, 0.1667, 0.3721], ["N", 0.3333, 0.5, 0.3721], ["N", 0.5, 0.8333, 0.3721], ["N", 0.5, 0.3333, 0.3721], ["N", 0.6667, 0.6667, 0.3721], ["N", 0.8333, 1.0, 0.3721], ["N", 0.6667, 0.1667, 0.3721], ["N", 0.8333, 0.5, 0.3721], ["N", 0.0, 0.8333, 0.3721], ["N", 1.0, 0.3333, 0.3721], ["H", 0.3333, 1.0, 0.3499], ["H", 0.1667, 0.1667, 0.3499], ["H", 0.3333, 0.5, 0.3499], ["H", 0.5, 0.8333, 0.3499], ["H", 0.6667, 0.6667, 0.3499], ["H", 0.6667, 0.1667, 0.3499], ["H", 0.8333, 0.5, 0.3499], ["H", 0.0, 0.8333, 0.3499], ["H", 1.0, 0.3333, 0.3499], ["Ga", 0.9977, 0.4974, 0.0019], ["Ga", 0.1679, 0.8321, 0.0002], ["Ga", 0.994, 0.9925, 0.9971], ["Ga", 0.1702, 0.3313, 0.9992], ["Ga", 0.3316, 0.6623, 0.9995], ["Ga", 0.3371, 0.1679, 0.9999], ["Ga", 0.5029, 0.5033, 0.0035], ["Ga", 0.6675, 0.8353, 0.0011], ["Ga", 0.503, 0.9969, 0.9999], ["Ga", 0.6669, 0.3321, 0.9993], ["Ga", 0.8357, 0.6649, 0.0022], ["Ga", 0.8352, 0.1659, 0.999], ["N", 0.1668, 0.6643, 0.014], ["N", 0.3364, 0.0001, 0.0129], ["N", 0.1649, 0.1604, 0.0123], ["N", 0.3314, 0.4986, 0.0152], ["N", 0.4976, 0.8294, 0.0143], ["N", 0.5027, 0.3339, 0.0147], ["N", 0.6718, 0.6713, 0.015], ["N", 0.8336, 0.001, 0.0141], ["N", 0.6672, 0.1652, 0.0136], ["N", 0.8304, 0.4958, 0.0152], ["N", 0.0037, 0.8336, 0.0143], ["N", 0.003, 0.3315, 0.0132], ["Ga", 0.1672, 0.6666, 0.0567], ["Ga", 0.3339, 0.0001, 0.0563], ["Ga", 0.1658, 0.1652, 0.0557], ["Ga", 0.3321, 0.4999, 0.0571], ["Ga", 0.4995, 0.8327, 0.0568], ["Ga", 0.5008, 0.3331, 0.057], ["Ga", 0.6678, 0.668, 0.0574], ["Ga", 0.8339, 0.0005, 0.0565], ["Ga", 0.6669, 0.1666, 0.0563], ["Ga", 0.8322, 0.4991, 0.0573], ["Ga", 0.001, 0.8345, 0.0566], ["Ga", 0.0005, 0.3325, 0.0564], ["N", 0.0, 0.5, 0.0707], ["N", 0.1667, 0.8333, 0.0707], ["N", 0.0, 0.0, 0.0707], ["N", 0.1667, 0.3333, 0.0707], ["N", 0.3333, 0.6667, 0.0707], ["N", 0.3333, 0.1667, 0.0707], ["N", 0.5, 0.5, 0.0707], ["N", 0.6667, 0.8333, 0.0707], ["N", 0.5, 0.0, 0.0707], ["N", 0.6667, 0.3333, 0.0707], ["N", 0.8333, 0.6667, 0.0707], ["N", 0.8333, 0.1667, 0.0707], ["Ga", 0.0, 0.5, 0.1135], ["Ga", 0.1667, 0.8333, 0.1135], ["Ga", 0.0, 0.0, 0.1135], ["Ga", 0.1667, 0.3333, 0.1135], ["Ga", 0.3333, 0.6667, 0.1135], ["Ga", 0.3333, 0.1667, 0.1135], ["Ga", 0.5, 0.5, 0.1135], ["Ga", 0.6667, 0.8333, 0.1135], ["Ga", 0.5, 0.0, 0.1135], ["Ga", 0.6667, 0.3333, 0.1135], ["Ga", 0.8333, 0.6667, 0.1135], ["Ga", 0.8333, 0.1667, 0.1135], ["N", 0.1667, 0.6667, 0.1275], ["N", 0.3333, 1.0, 0.1275], ["N", 0.1667, 0.1667, 0.1275], ["N", 0.3333, 0.5, 0.1275], ["N", 0.5, 0.8333, 0.1275], ["N", 0.5, 0.3333, 0.1275], ["N", 0.6667, 0.6667, 0.1275], ["N", 0.8333, 1.0, 0.1275], ["N", 0.6667, 0.1667, 0.1275], ["N", 0.8333, 0.5, 0.1275], ["N", 0.0, 0.8333, 0.1275], ["N", 1.0, 0.3333, 0.1275], ["Ga", 0.1667, 0.6667, 0.1703], ["Ga", 0.3333, 1.0, 0.1703], ["Ga", 0.1667, 0.1667, 0.1703], ["Ga", 0.3333, 0.5, 0.1703], ["Ga", 0.5, 0.8333, 0.1703], ["Ga", 0.5, 0.3333, 0.1703], ["Ga", 0.6667, 0.6667, 0.1703], ["Ga", 0.8333, 1.0, 0.1703], ["Ga", 0.6667, 0.1667, 0.1703], ["Ga", 0.8333, 0.5, 0.1703], ["Ga", 0.0, 0.8333, 0.1703], ["Ga", 1.0, 0.3333, 0.1703], ["N", 0.0, 0.5, 0.1843], ["N", 0.1667, 0.8333, 0.1843], ["N", 0.0, 0.0, 0.1843], ["N", 0.1667, 0.3333, 0.1843], ["N", 0.3333, 0.6667, 0.1843], ["N", 0.3333, 0.1667, 0.1843], ["N", 0.5, 0.5, 0.1843], ["N", 0.6667, 0.8333, 0.1843], ["N", 0.5, 0.0, 0.1843], ["N", 0.6667, 0.3333, 0.1843], ["N", 0.8333, 0.6667, 0.1843], ["N", 0.8333, 0.1667, 0.1843], ["Ga", 0.0, 0.5, 0.227], ["Ga", 0.1667, 0.8333, 0.227], ["Ga", 0.0, 0.0, 0.227], ["Ga", 0.1667, 0.3333, 0.227], ["Ga", 0.3333, 0.6667, 0.227], ["Ga", 0.3333, 0.1667, 0.227], ["Ga", 0.5, 0.5, 0.227], ["Ga", 0.6667, 0.8333, 0.227], ["Ga", 0.5, 0.0, 0.227], ["Ga", 0.6667, 0.3333, 0.227], ["Ga", 0.8333, 0.6667, 0.227], ["Ga", 0.8333, 0.1667, 0.227], ["N", 0.1667, 0.6667, 0.241], ["N", 0.3333, 1.0, 0.241], ["N", 0.1667, 0.1667, 0.241], ["N", 0.3333, 0.5, 0.241], ["N", 0.5, 0.8333, 0.241], ["N", 0.5, 0.3333, 0.241], ["N", 0.6667, 0.6667, 0.241], ["N", 0.8333, 1.0, 0.241], ["N", 0.6667, 0.1667, 0.241], ["N", 0.8333, 0.5, 0.241], ["N", 0.0, 0.8333, 0.241], ["N", 1.0, 0.3333, 0.241], ["H", 0.3333, 1.0, 0.2633], ["H", 0.1667, 0.1667, 0.2633], ["H", 0.3333, 0.5, 0.2633], ["H", 0.5, 0.8333, 0.2633], ["H", 0.6667, 0.6667, 0.2633], ["H", 0.6667, 0.1667, 0.2633], ["H", 0.8333, 0.5, 0.2633], ["H", 0.0, 0.8333, 0.2633], ["H", 1.0, 0.3333, 0.2633], ["Ti", 0.8734, 0.6435, 0.8844], ["Ti", 0.5453, 0.5241, 0.8864], ["O", 0.538, 0.7288, 0.7906], ["O", 0.8544, 0.0277, 0.7671], ["Ga", 0.8345, 0.8063, 0.939], ["Ti", 0.1554, 0.7084, 0.8321], ["O", 0.3223, 0.7982, 0.8497], ["N", 0.7898, 0.7267, 0.8067], ["O", 0.6923, 0.5271, 0.8711], ["Ti", 0.6807, 0.194, 0.6793], ["N", 0.8266, 0.1732, 0.9572], ["Ti", 0.5136, 0.2039, 0.9316], ["O", 0.6987, 0.052, 0.6981], ["O", 0.6641, 0.6822, 0.9161], ["O", 0.4963, 0.341, 0.9133], ["O", 0.8594, 0.6434, 0.652], ["O", 0.9918, 0.4831, 0.6549], ["O", 0.1747, 0.8106, 0.9598], ["Ti", 0.9443, 0.8151, 0.8305], ["O", 0.3793, 0.5092, 0.9156], ["Ga", 0.603, 0.671, 0.8206], ["O", 0.0876, 0.2282, 0.8555], ["O", 0.8604, 0.5406, 0.7763], ["O", 0.9506, 0.963, 0.9587], ["O", 0.6797, 0.659, 0.7508], ["N", 0.0156, 0.0, 0.8123], ["O", 0.4699, 0.4081, 0.7561], ["O", 0.0059, 0.8247, 0.697], ["O", 0.1767, 0.4377, 0.7052], ["Ti", 0.3377, 0.8535, 0.9337], ["O", 0.1934, 0.312, 0.7623], ["O", 0.881, 0.5192, 0.9114], ["O", 0.7091, 0.3533, 0.6529], ["O", 0.239, 0.54, 0.8746], ["Ga", 0.1917, 0.0237, 0.7986], ["O", 0.5463, 0.4846, 0.8071], ["N", 0.5001, 0.5241, 0.963], ["O", 0.9799, 0.2744, 0.804], ["O", 0.6708, 0.3179, 0.9585], ["Ti", 0.6854, 0.0248, 0.9355], ["O", 0.612, 0.8842, 0.7394], ["O", 0.9763, 0.1978, 0.7118], ["Ti", 0.3653, 0.355, 0.7891], ["O", 0.2736, 0.9512, 0.6985], ["O", 0.6525, 0.8369, 0.9598], ["Ti", 0.2391, 0.3959, 0.8515], ["O", 0.3831, 0.206, 0.9598], ["O", 0.3233, 0.6173, 0.7535], ["O", 0.6643, 0.387, 0.7479], ["O", 0.1278, 0.5643, 0.8098], ["Ti", 0.168, 0.2654, 0.722], ["Ti", 0.6073, 0.8487, 0.6913], ["Ga", 0.8752, 0.8845, 0.7784], ["O", 0.1645, 0.7573, 0.7479], ["O", 0.3416, 0.6682, 0.9582], ["Ga", 0.018, 0.7157, 0.7733], ["O", 0.2085, 0.3358, 0.9595], ["O", 0.9667, 0.4937, 0.962], ["O", 0.1537, 0.6546, 0.6966], ["O", 0.2757, 0.4385, 0.8123], ["Ti", 0.5239, 0.7109, 0.7517], ["O", 0.9624, 0.7753, 0.9148], ["O", 0.2912, 0.1334, 0.6538], ["Ti", 0.3703, 0.3679, 0.9432], ["O", 0.9942, 0.9873, 0.6505], ["O", 0.7813, 0.2214, 0.7499], ["Ti", 0.8402, 0.3258, 0.9365], ["O", 0.1475, 0.3418, 0.6537], ["O", 0.8965, 0.5669, 0.7164], ["O", 0.3165, 0.6506, 0.6538], ["O", 0.4386, 0.8514, 0.6938], ["O", 0.7718, 0.8396, 0.7052], ["O", 0.4587, 0.4953, 0.6525], ["Ti", 0.8314, 0.7271, 0.7159], ["Ti", 0.9555, 0.123, 0.8272], ["O", 0.6765, 0.1808, 0.9161], ["Ti", 0.3578, 0.5129, 0.6803], ["Ga", 0.4066, 0.1045, 0.6781], ["Ti", 0.7978, 0.0832, 0.7351], ["O", 0.4469, 0.793, 0.91], ["O", 0.9925, 0.6726, 0.8543], ["Ti", 0.8484, 0.5102, 0.675], ["O", 0.507, 0.9796, 0.9587], ["N", 0.9609, 0.826, 0.7509], ["Ti", 0.196, 0.5253, 0.9164], ["O", 0.5199, 0.063, 0.6528], ["O", 0.0293, 0.3844, 0.9172], ["Ti", 0.1811, 0.6079, 0.7331], ["O", 0.3784, 0.0168, 0.9177], ["O", 0.1687, 0.677, 0.9168], ["N", 0.5639, 0.7008, 0.8606], ["O", 0.3536, 0.3581, 0.7042], ["Ti", 0.1507, 0.9314, 0.7309], ["O", 0.8507, 0.199, 0.6535], ["O", 0.4844, 0.6487, 0.7049], ["Ti", 0.6735, 0.5254, 0.7748], ["Ti", 0.9994, 0.6578, 0.9398], ["Ti", 0.5376, 0.3827, 0.716], ["Ti", 0.0018, 0.3275, 0.6759], ["Ti", 0.1171, 0.4177, 0.7864], ["O", 0.6385, 0.8405, 0.6537], ["Ti", 0.1143, 0.9714, 0.6722], ["O", 0.8671, 0.8116, 0.8672], ["O", 0.8556, 0.6701, 0.9622], ["O", 0.1771, 0.8497, 0.6502], ["Ti", 0.5084, 0.6703, 0.941], ["O", 0.7559, 0.9647, 0.9072], ["O", 0.6768, 0.5318, 0.6982], ["Ga", 0.7352, 0.8706, 0.8726], ["O", 0.0358, 0.4606, 0.7541], ["O", 0.8443, 0.3408, 0.6987], ["N", 0.5523, 0.2319, 0.7007], ["O", 0.7948, 0.0083, 0.844], ["Ga", 0.411, 0.7278, 0.8707], ["O", 0.3948, 0.4031, 0.864], ["O", 0.3239, 0.2022, 0.8088], ["N", 0.1166, 0.825, 0.8082], ["Ti", 0.8404, 0.4108, 0.7412], ["O", 0.2414, 0.0431, 0.7604], ["O", 0.1457, 0.0885, 0.7096], ["Ti", 0.2801, 0.7833, 0.6745]]}, "definitions": "The barrier for holes is the channel's valence edge less the insulator's, and that for electrons is the insulator's conduction edge less the channel's. By our own rule, the glass's valence edge passes over one filled level for every 20 anions, which in oxides usually puts it 0.2 to 0.7 eV under the highest, and with nitrogen can put it further. Its conduction edge passes over up to as many empty levels that are spread over fewer than ten atoms.", "run_times": ["r²SCAN and HSE06 on the channel's crystal (4 atoms): 11 s on 16 vCPUs (Intel Xeon).", "melt, quench and vibrations of the glass with PET-MAD, 6 runs (112 atoms): 2,235 to 2,760 s each on 4 vCPUs (AMD EPYC).", "r²SCAN relaxation of the glass in the DFT code, 6 runs (112 atoms): 263 to 817 s each on 16 vCPUs (Intel Xeon).", "levels of the glass in the DFT code, once with HSE06 and twice with dielectric-dependent PBE0, 6 runs (112 atoms): 540 to 1,491 s each on 16 vCPUs (Intel Xeon).", "melt and quench of the insulator on the channel with PET-MAD, 10 runs (289 atoms): 580 to 1,475 s each on 16 vCPUs (AMD EPYC, Intel Xeon).", "r²SCAN relaxation of the stack in the DFT code, 10 runs (379 atoms): 404 to 750 s each on 16 vCPUs (Intel Xeon)."]}